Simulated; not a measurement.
{"material": "amorphous Sr₂Y₂O₅ on 4H-SiC", "family": "amorphous insulators on GaN and silicon carbide", "design": {"channel": "4H-SiC", "host": "Y", "guest": "Sr", "share": 0.5, "nitrogen": 0}, "what": "one periodic stack of amorphous Sr₂Y₂O₅ and 4H-SiC(0001), with two interfaces", "formula": "Sr20Y20C120H24O62Si120", "method": "Quenched from the melt with the learned potential PET-MAD, and partly relaxed in r²SCAN with the channel's inner planes held. The barriers use this stack's line-up, HSE06 edges for the channel, and dielectric-dependent PBE0 edges for the vibrating glass. The channel is two mirrored halves, whose backs are capped with hydrogen and face each other across a gap.", "check_against_measurements": {"summary": "Barriers for holes were compared with 18 photoemission values from three groups, mostly of simple oxides on GaN. A change of insulator within one group's values was 0.63 eV off, against 1.03 eV for predicting no change, but among the metal oxides alone it was hardly better than predicting no change. Barriers for electrons failed the same check (1.6 eV off, no better than no change), and oxynitrides, the interface's own dipole and the other properties are unchecked.", "properties": {"barrier for holes": {"bar": "missed, with an error in a change of 0.63 eV, where 0.5 was allowed and predicting no change gives 1.03", "least_change_taken_as_resolved": "0.65 eV"}}, "failed": {"barrier for electrons": "an error in a change of 1.63 eV, against a bar of 0.50 and 1.60 for predicting no change"}}, "known_limit": "Against 12 measured cases on GaN and SiC, ten of this method's conduction edges were within about 0.8 eV, as often high as low. MgO's was about 3 eV too low, and that of an oxide of Al and Ti 1.5 eV too high. So a change in the barrier for electrons between insulators was no better than predicting none.", "caveats": ["By our own rule, a cell is partly crystallised if its cations' strongest Bragg peak is over half a perfect crystal's. Glassy ones have 0.15 to 0.4 of it, and some lie between.", "The hybrid's gaps of these glasses can miss those of real films by about 2 eV either way. Silica's is 9.9 eV against a measured 8.9 (Afanas'ev and Stesmans, 2000), and MgO's barriers on GaN are 2.3 eV for holes and 0.1 for electrons, against a measured 1.2 and 2.8 (Supardan and colleagues, 2019)."], "quench_ps": 13.8, "partly_crystallised": false, "strongest_bragg_peak_of_the_cations": 0.35, "barriers_ev": {"electrons": 0.12, "holes": 1.851}, "r2scan_gap_at_one_k_point_ev": 1.569, "largest_force_left_ev_angstrom": 0.187, "structure_from_learned_potential": {"lattice_angstrom": [[9.228, 5.328, 0.0], [-9.228, 5.328, 0.0], [0.0, 0.0, 48.135]], "sites_fractional": [["Si", 0.9969, 0.5007, 0.5592], ["Si", 0.165, 0.8367, 0.5695], ["Si", 0.9996, 0.0088, 0.5705], ["Si", 0.1702, 0.3457, 0.5716], ["Si", 0.3395, 0.6741, 0.5694], ["Si", 0.3336, 0.1655, 0.5713], ["Si", 0.5026, 0.5022, 0.5715], ["Si", 0.6668, 0.8335, 0.5717], ["Si", 0.507, 0.0054, 0.5707], ["Si", 0.6646, 0.3362, 0.569], ["Si", 0.8365, 0.6744, 0.5688], ["Si", 0.8307, 0.1669, 0.5715], ["C", 0.1663, 0.6691, 0.5561], ["C", 0.335, 0.9996, 0.557], ["C", 0.1685, 0.1742, 0.558], ["C", 0.3369, 0.5054, 0.5569], ["C", 0.5044, 0.8386, 0.5565], ["C", 0.498, 0.3339, 0.5568], ["C", 0.6677, 0.6687, 0.5567], ["C", 0.8317, 0.0026, 0.5571], ["C", 0.6695, 0.1717, 0.5565], ["C", 0.8314, 0.5043, 0.5553], ["C", 0.002, 0.8411, 0.5563], ["C", 0.9984, 0.333, 0.5566], ["Si", 0.1678, 0.6682, 0.5162], ["Si", 0.3338, 0.0003, 0.5176], ["Si", 0.1675, 0.1684, 0.5181], ["Si", 0.3347, 0.5006, 0.5177], ["Si", 0.5016, 0.8344, 0.5175], ["Si", 0.4987, 0.3329, 0.5176], ["Si", 0.6663, 0.6674, 0.5176], ["Si", 0.8323, 0.9999, 0.5178], ["Si", 0.6666, 0.1666, 0.5174], ["Si", 0.8318, 0.5006, 0.5158], ["Si", 0.0004, 0.8358, 0.5172], ["Si", 0.9996, 0.3315, 0.5165], ["C", 0.1667, 0.5, 0.504], ["C", 0.3333, 0.8333, 0.504], ["C", 0.1667, 1.0, 0.504], ["C", 0.3333, 0.3333, 0.504], ["C", 0.5, 0.6667, 0.504], ["C", 0.5, 0.1667, 0.504], ["C", 0.6667, 0.5, 0.504], ["C", 0.8333, 0.8333, 0.504], ["C", 0.6667, 1.0, 0.504], ["C", 0.8333, 0.3333, 0.504], ["C", 0.0, 0.6667, 0.504], ["C", 0.0, 0.1667, 0.504], ["Si", 0.1667, 0.5, 0.4647], ["Si", 0.3333, 0.8333, 0.4647], ["Si", 0.1667, 1.0, 0.4647], ["Si", 0.3333, 0.3333, 0.4647], ["Si", 0.5, 0.6667, 0.4647], ["Si", 0.5, 0.1667, 0.4647], ["Si", 0.6667, 0.5, 0.4647], ["Si", 0.8333, 0.8333, 0.4647], ["Si", 0.6667, 1.0, 0.4647], ["Si", 0.8333, 0.3333, 0.4647], ["Si", 0.0, 0.6667, 0.4647], ["Si", 0.0, 0.1667, 0.4647], ["C", 0.1667, 0.6667, 0.4516], ["C", 0.3333, 0.0, 0.4516], ["C", 0.1667, 0.1667, 0.4516], ["C", 0.3333, 0.5, 0.4516], ["C", 0.5, 0.8333, 0.4516], ["C", 0.5, 0.3333, 0.4516], ["C", 0.6667, 0.6667, 0.4516], ["C", 0.8333, 0.0, 0.4516], ["C", 0.6667, 0.1667, 0.4516], ["C", 0.8333, 0.5, 0.4516], ["C", 0.0, 0.8333, 0.4516], ["C", 0.0, 0.3333, 0.4516], ["Si", 0.1667, 0.6667, 0.4124], ["Si", 0.3333, 0.0, 0.4124], ["Si", 0.1667, 0.1667, 0.4124], ["Si", 0.3333, 0.5, 0.4124], ["Si", 0.5, 0.8333, 0.4124], ["Si", 0.5, 0.3333, 0.4124], ["Si", 0.6667, 0.6667, 0.4124], ["Si", 0.8333, 0.0, 0.4124], ["Si", 0.6667, 0.1667, 0.4124], ["Si", 0.8333, 0.5, 0.4124], ["Si", 0.0, 0.8333, 0.4124], ["Si", 0.0, 0.3333, 0.4124], ["C", 1.0, 0.5, 0.3994], ["C", 0.1667, 0.8333, 0.3994], ["C", 0.0, 0.0, 0.3994], ["C", 0.1667, 0.3333, 0.3994], ["C", 0.3333, 0.6667, 0.3994], ["C", 0.3333, 0.1667, 0.3994], ["C", 0.5, 0.5, 0.3994], ["C", 0.6667, 0.8333, 0.3994], ["C", 0.5, 1.0, 0.3994], ["C", 0.6667, 0.3333, 0.3994], ["C", 0.8333, 0.6667, 0.3994], ["C", 0.8333, 0.1667, 0.3994], ["Si", 1.0, 0.5, 0.3601], ["Si", 0.1667, 0.8333, 0.3601], ["Si", 0.0, 0.0, 0.3601], ["Si", 0.1667, 0.3333, 0.3601], ["Si", 0.3333, 0.6667, 0.3601], ["Si", 0.3333, 0.1667, 0.3601], ["Si", 0.5, 0.5, 0.3601], ["Si", 0.6667, 0.8333, 0.3601], ["Si", 0.5, 1.0, 0.3601], ["Si", 0.6667, 0.3333, 0.3601], ["Si", 0.8333, 0.6667, 0.3601], ["Si", 0.8333, 0.1667, 0.3601], ["C", 0.1667, 0.6667, 0.347], ["C", 0.3333, 0.0, 0.347], ["C", 0.1667, 0.1667, 0.347], ["C", 0.3333, 0.5, 0.347], ["C", 0.5, 0.8333, 0.347], ["C", 0.5, 0.3333, 0.347], ["C", 0.6667, 0.6667, 0.347], ["C", 0.8333, 0.0, 0.347], ["C", 0.6667, 0.1667, 0.347], ["C", 0.8333, 0.5, 0.347], ["C", 0.0, 0.8333, 0.347], ["C", 0.0, 0.3333, 0.347], ["H", 0.1667, 0.6667, 0.3248], ["H", 0.3333, 0.0, 0.3248], ["H", 0.1667, 0.1667, 0.3248], ["H", 0.3333, 0.5, 0.3248], ["H", 0.5, 0.8333, 0.3248], ["H", 0.5, 0.3333, 0.3248], ["H", 0.6667, 0.6667, 0.3248], ["H", 0.8333, 0.0, 0.3248], ["H", 0.6667, 0.1667, 0.3248], ["H", 0.8333, 0.5, 0.3248], ["H", 0.0, 0.8333, 0.3248], ["H", 0.0, 0.3333, 0.3248], ["Si", 0.997, 0.4962, 0.0086], ["Si", 0.163, 0.8308, 0.0004], ["Si", 0.9984, 0.9991, 0.9987], ["Si", 0.1683, 0.3356, 0.9984], ["Si", 0.3353, 0.665, 0.9988], ["Si", 0.3324, 0.1684, 0.9985], ["Si", 0.5014, 0.4975, 0.9996], ["Si", 0.6621, 0.8346, 0.9978], ["Si", 0.4968, 0.0021, 0.9997], ["Si", 0.6635, 0.3255, 0.0004], ["Si", 0.8321, 0.666, 0.9991], ["Si", 0.83, 0.1645, 0.9976], ["C", 0.1672, 0.6647, 0.013], ["C", 0.3289, 0.9993, 0.0129], ["C", 0.1648, 0.1677, 0.0121], ["C", 0.3342, 0.4997, 0.0125], ["C", 0.4967, 0.8327, 0.0125], ["C", 0.4994, 0.3313, 0.0132], ["C", 0.6664, 0.668, 0.012], ["C", 0.8311, 0.9986, 0.0118], ["C", 0.6662, 0.1633, 0.0135], ["C", 0.8304, 0.4988, 0.0135], ["C", 0.9972, 0.8315, 0.0129], ["C", 0.9993, 0.33, 0.013], ["Si", 0.168, 0.6673, 0.053], ["Si", 0.3326, 0.0006, 0.052], ["Si", 0.1666, 0.167, 0.0515], ["Si", 0.334, 0.4999, 0.0519], ["Si", 0.5, 0.8332, 0.0518], ["Si", 0.4992, 0.3323, 0.0521], ["Si", 0.6669, 0.6677, 0.0516], ["Si", 0.8324, 0.9994, 0.0513], ["Si", 0.6663, 0.1653, 0.0521], ["Si", 0.832, 0.5, 0.0532], ["Si", 0.9992, 0.8337, 0.052], ["Si", 0.9998, 0.3315, 0.0528], ["C", 0.1667, 0.5, 0.0653], ["C", 0.3333, 0.8333, 0.0653], ["C", 0.1667, 1.0, 0.0653], ["C", 0.3333, 0.3333, 0.0653], ["C", 0.5, 0.6667, 0.0653], ["C", 0.5, 0.1667, 0.0653], ["C", 0.6667, 0.5, 0.0653], ["C", 0.8333, 0.8333, 0.0653], ["C", 0.6667, 1.0, 0.0653], ["C", 0.8333, 0.3333, 0.0653], ["C", 0.0, 0.6667, 0.0653], ["C", 0.0, 0.1667, 0.0653], ["Si", 0.1667, 0.5, 0.1046], ["Si", 0.3333, 0.8333, 0.1046], ["Si", 0.1667, 1.0, 0.1046], ["Si", 0.3333, 0.3333, 0.1046], ["Si", 0.5, 0.6667, 0.1046], ["Si", 0.5, 0.1667, 0.1046], ["Si", 0.6667, 0.5, 0.1046], ["Si", 0.8333, 0.8333, 0.1046], ["Si", 0.6667, 1.0, 0.1046], ["Si", 0.8333, 0.3333, 0.1046], ["Si", 0.0, 0.6667, 0.1046], ["Si", 0.0, 0.1667, 0.1046], ["C", 0.1667, 0.6667, 0.1177], ["C", 0.3333, 0.0, 0.1177], ["C", 0.1667, 0.1667, 0.1177], ["C", 0.3333, 0.5, 0.1177], ["C", 0.5, 0.8333, 0.1177], ["C", 0.5, 0.3333, 0.1177], ["C", 0.6667, 0.6667, 0.1177], ["C", 0.8333, 0.0, 0.1177], ["C", 0.6667, 0.1667, 0.1177], ["C", 0.8333, 0.5, 0.1177], ["C", 0.0, 0.8333, 0.1177], ["C", 0.0, 0.3333, 0.1177], ["Si", 0.1667, 0.6667, 0.1569], ["Si", 0.3333, 0.0, 0.1569], ["Si", 0.1667, 0.1667, 0.1569], ["Si", 0.3333, 0.5, 0.1569], ["Si", 0.5, 0.8333, 0.1569], ["Si", 0.5, 0.3333, 0.1569], ["Si", 0.6667, 0.6667, 0.1569], ["Si", 0.8333, 0.0, 0.1569], ["Si", 0.6667, 0.1667, 0.1569], ["Si", 0.8333, 0.5, 0.1569], ["Si", 0.0, 0.8333, 0.1569], ["Si", 0.0, 0.3333, 0.1569], ["C", 1.0, 0.5, 0.1699], ["C", 0.1667, 0.8333, 0.1699], ["C", 0.0, 0.0, 0.1699], ["C", 0.1667, 0.3333, 0.1699], ["C", 0.3333, 0.6667, 0.1699], ["C", 0.3333, 0.1667, 0.1699], ["C", 0.5, 0.5, 0.1699], ["C", 0.6667, 0.8333, 0.1699], ["C", 0.5, 1.0, 0.1699], ["C", 0.6667, 0.3333, 0.1699], ["C", 0.8333, 0.6667, 0.1699], ["C", 0.8333, 0.1667, 0.1699], ["Si", 1.0, 0.5, 0.2092], ["Si", 0.1667, 0.8333, 0.2092], ["Si", 0.0, 0.0, 0.2092], ["Si", 0.1667, 0.3333, 0.2092], ["Si", 0.3333, 0.6667, 0.2092], ["Si", 0.3333, 0.1667, 0.2092], ["Si", 0.5, 0.5, 0.2092], ["Si", 0.6667, 0.8333, 0.2092], ["Si", 0.5, 1.0, 0.2092], ["Si", 0.6667, 0.3333, 0.2092], ["Si", 0.8333, 0.6667, 0.2092], ["Si", 0.8333, 0.1667, 0.2092], ["C", 0.1667, 0.6667, 0.2223], ["C", 0.3333, 0.0, 0.2223], ["C", 0.1667, 0.1667, 0.2223], ["C", 0.3333, 0.5, 0.2223], ["C", 0.5, 0.8333, 0.2223], ["C", 0.5, 0.3333, 0.2223], ["C", 0.6667, 0.6667, 0.2223], ["C", 0.8333, 0.0, 0.2223], ["C", 0.6667, 0.1667, 0.2223], ["C", 0.8333, 0.5, 0.2223], ["C", 0.0, 0.8333, 0.2223], ["C", 0.0, 0.3333, 0.2223], ["H", 0.1667, 0.6667, 0.2446], ["H", 0.3333, 0.0, 0.2446], ["H", 0.1667, 0.1667, 0.2446], ["H", 0.3333, 0.5, 0.2446], ["H", 0.5, 0.8333, 0.2446], ["H", 0.5, 0.3333, 0.2446], ["H", 0.6667, 0.6667, 0.2446], ["H", 0.8333, 0.0, 0.2446], ["H", 0.6667, 0.1667, 0.2446], ["H", 0.8333, 0.5, 0.2446], ["H", 0.0, 0.8333, 0.2446], ["H", 0.0, 0.3333, 0.2446], ["O", 0.2579, 0.3071, 0.9001], ["Sr", 0.1974, 0.215, 0.6354], ["O", 0.5597, 0.3709, 0.7278], ["O", 0.2682, 0.1415, 0.8377], ["O", 0.3279, 0.1458, 0.6046], ["O", 0.0929, 0.4882, 0.7185], ["Sr", 0.6671, 0.014, 0.7715], ["Sr", 0.0357, 0.4867, 0.8052], ["O", 0.6646, 0.8267, 0.6054], ["O", 0.5978, 0.5692, 0.8299], ["O", 0.6778, 0.3565, 0.6021], ["O", 0.1558, 0.3536, 0.8236], ["O", 0.7588, 0.1304, 0.669], ["O", 0.5868, 0.8394, 0.8077], ["O", 0.7638, 0.8587, 0.8575], ["Y", 0.8545, 0.3848, 0.8773], ["O", 0.0229, 0.0934, 0.7372], ["Y", 0.5731, 0.6665, 0.8721], ["O", 0.2531, 0.5778, 0.7777], ["Sr", 0.2077, 0.7285, 0.7472], ["O", 0.5054, 0.4921, 0.9659], ["Sr", 0.5389, 0.3171, 0.8204], ["O", 0.2231, 0.5546, 0.909], ["O", 0.9924, 0.0147, 0.6044], ["O", 0.866, 0.4505, 0.6486], ["O", 0.0154, 0.6869, 0.7828], ["Y", 0.7539, 0.7855, 0.8124], ["Sr", 0.027, 0.627, 0.6853], ["O", 0.3019, 0.8949, 0.9128], ["O", 0.8301, 0.652, 0.965], ["Y", 0.3492, 0.4725, 0.9332], ["Y", 0.184, 0.1875, 0.8015], ["Sr", 0.717, 0.7154, 0.696], ["O", 0.6353, 0.247, 0.861], ["O", 0.8605, 0.7022, 0.6615], ["Y", 0.3921, 0.5623, 0.8081], ["O", 0.3816, 0.3719, 0.7848], ["Sr", 0.5052, 0.9662, 0.6912], ["O", 0.4901, 0.0091, 0.9664], ["O", 0.8463, 0.178, 0.9648], ["O", 0.059, 0.5473, 0.856], ["Sr", 0.7482, 0.5094, 0.7597], ["Y", 0.2829, 0.74, 0.878], ["O", 0.3639, 0.6074, 0.853], ["Y", 0.4426, 0.1494, 0.7515], ["Sr", 0.9736, 0.2323, 0.6965], ["O", 0.4787, 0.9607, 0.743], ["Sr", 0.3788, 0.1183, 0.8788], ["O", 0.0174, 0.8002, 0.7207], ["O", 0.761, 0.745, 0.7664], ["O", 0.2338, 0.271, 0.6898], ["O", 0.2616, 0.7507, 0.6575], ["Y", 0.675, 0.4689, 0.9387], ["O", 0.6146, 0.8276, 0.6698], ["Sr", 0.6176, 0.9938, 0.8523], ["O", 0.2386, 0.0331, 0.7756], ["Y", 0.1221, 0.0212, 0.698], ["O", 0.8318, 0.169, 0.6054], ["Y", 0.9981, 0.8578, 0.6323], ["Y", 0.7779, 0.9806, 0.6405], ["O", 0.1707, 0.3519, 0.9646], ["O", 0.3292, 0.6618, 0.9645], ["O", 0.1525, 0.8218, 0.6036], ["Y", 0.4556, 0.2935, 0.6879], ["O", 0.361, 0.9214, 0.8505], ["Y", 0.4696, 0.8552, 0.9379], ["O", 0.5119, 0.5051, 0.6051], ["Sr", 0.0039, 0.1805, 0.9311], ["O", 0.6728, 0.3258, 0.9675], ["O", 0.5273, 0.0222, 0.6043], ["O", 0.9416, 0.2374, 0.8809], ["O", 0.6477, 0.8369, 0.9638], ["O", 0.523, 0.8289, 0.8938], ["Y", 0.1741, 0.4034, 0.8695], ["O", 0.3327, 0.6884, 0.6023], ["Sr", 0.005, 0.0441, 0.8634], ["Y", 0.3429, 0.9608, 0.6324], ["O", 0.3272, 0.1702, 0.9648], ["O", 0.9624, 0.0222, 0.6649], ["O", 0.582, 0.5758, 0.9118], ["O", 0.506, 0.1581, 0.6585], ["O", 0.1504, 0.809, 0.9669], ["Sr", 0.2458, 0.4007, 0.739], ["O", 0.0022, 0.9911, 0.9648], ["O", 0.9826, 0.9653, 0.8079], ["O", 0.0377, 0.9767, 0.9083], ["O", 0.1886, 0.9887, 0.6564], ["Y", 0.9941, 0.8913, 0.7603], ["O", 0.552, 0.5049, 0.6667], ["O", 0.1624, 0.3705, 0.6047], ["O", 0.8552, 0.4921, 0.9138], ["Sr", 0.4507, 0.6448, 0.6392], ["Y", 0.7089, 0.2322, 0.6353], ["Sr", 0.1836, 0.8852, 0.8165], ["O", 0.3408, 0.0817, 0.7112], ["Sr", 0.0683, 0.5776, 0.9434], ["O", 0.6456, 0.2519, 0.7811], ["Y", 0.1918, 0.9851, 0.9395], ["Sr", 0.0978, 0.5655, 0.6214], ["O", 0.8504, 0.6763, 0.6024], ["Y", 0.7022, 0.5255, 0.6337], ["Sr", 0.8103, 0.8169, 0.9324]]}, "structure_after_r2scan": {"lattice_angstrom": [[9.228, 5.328, 0.0], [-9.228, 5.328, 0.0], [0.0, 0.0, 48.135]], "sites_fractional": [["Si", 0.9972, 0.4992, 0.5591], ["Si", 0.1648, 0.8354, 0.5694], ["Si", 0.9996, 0.0069, 0.5701], ["Si", 0.1708, 0.3443, 0.5715], ["Si", 0.3403, 0.673, 0.5691], ["Si", 0.3338, 0.1635, 0.5713], ["Si", 0.5021, 0.5008, 0.571], ["Si", 0.6668, 0.8316, 0.5714], ["Si", 0.5069, 0.0039, 0.5707], ["Si", 0.6661, 0.3351, 0.569], ["Si", 0.8364, 0.6726, 0.5685], ["Si", 0.8306, 0.1649, 0.5714], ["C", 0.1665, 0.668, 0.5561], ["C", 0.3351, 0.9984, 0.5571], ["C", 0.1691, 0.173, 0.5581], ["C", 0.3368, 0.5042, 0.5568], ["C", 0.5048, 0.8378, 0.5565], ["C", 0.4986, 0.3325, 0.557], ["C", 0.6676, 0.6671, 0.5566], ["C", 0.8318, 0.001, 0.5571], ["C", 0.6695, 0.1704, 0.5566], ["C", 0.8321, 0.5029, 0.5552], ["C", 0.002, 0.8396, 0.5563], ["C", 0.9988, 0.3319, 0.5568], ["Si", 0.1677, 0.6679, 0.516], ["Si", 0.3338, 1.0, 0.5177], ["Si", 0.1679, 0.1684, 0.5182], ["Si", 0.3349, 0.5003, 0.5177], ["Si", 0.5018, 0.8343, 0.5175], ["Si", 0.4987, 0.3324, 0.5177], ["Si", 0.6664, 0.6672, 0.5175], ["Si", 0.832, 0.9996, 0.5178], ["Si", 0.6664, 0.1662, 0.5175], ["Si", 0.8318, 0.5003, 0.5157], ["Si", 0.0004, 0.8355, 0.5172], ["Si", 0.9995, 0.3313, 0.5164], ["C", 0.1667, 0.5, 0.504], ["C", 0.3333, 0.8333, 0.504], ["C", 0.1667, 1.0, 0.504], ["C", 0.3333, 0.3333, 0.504], ["C", 0.5, 0.6667, 0.504], ["C", 0.5, 0.1667, 0.504], ["C", 0.6667, 0.5, 0.504], ["C", 0.8333, 0.8333, 0.504], ["C", 0.6667, 1.0, 0.504], ["C", 0.8333, 0.3333, 0.504], ["C", 0.0, 0.6667, 0.504], ["C", 0.0, 0.1667, 0.504], ["Si", 0.1667, 0.5, 0.4647], ["Si", 0.3333, 0.8333, 0.4647], ["Si", 0.1667, 1.0, 0.4647], ["Si", 0.3333, 0.3333, 0.4647], ["Si", 0.5, 0.6667, 0.4647], ["Si", 0.5, 0.1667, 0.4647], ["Si", 0.6667, 0.5, 0.4647], ["Si", 0.8333, 0.8333, 0.4647], ["Si", 0.6667, 1.0, 0.4647], ["Si", 0.8333, 0.3333, 0.4647], ["Si", 0.0, 0.6667, 0.4647], ["Si", 0.0, 0.1667, 0.4647], ["C", 0.1667, 0.6667, 0.4516], ["C", 0.3333, 0.0, 0.4516], ["C", 0.1667, 0.1667, 0.4516], ["C", 0.3333, 0.5, 0.4516], ["C", 0.5, 0.8333, 0.4516], ["C", 0.5, 0.3333, 0.4516], ["C", 0.6667, 0.6667, 0.4516], ["C", 0.8333, 0.0, 0.4516], ["C", 0.6667, 0.1667, 0.4516], ["C", 0.8333, 0.5, 0.4516], ["C", 0.0, 0.8333, 0.4516], ["C", 0.0, 0.3333, 0.4516], ["Si", 0.1667, 0.6667, 0.4124], ["Si", 0.3333, 0.0, 0.4124], ["Si", 0.1667, 0.1667, 0.4124], ["Si", 0.3333, 0.5, 0.4124], ["Si", 0.5, 0.8333, 0.4124], ["Si", 0.5, 0.3333, 0.4124], ["Si", 0.6667, 0.6667, 0.4124], ["Si", 0.8333, 0.0, 0.4124], ["Si", 0.6667, 0.1667, 0.4124], ["Si", 0.8333, 0.5, 0.4124], ["Si", 0.0, 0.8333, 0.4124], ["Si", 0.0, 0.3333, 0.4124], ["C", 1.0, 0.5, 0.3994], ["C", 0.1667, 0.8333, 0.3994], ["C", 0.0, 0.0, 0.3994], ["C", 0.1667, 0.3333, 0.3994], ["C", 0.3333, 0.6667, 0.3994], ["C", 0.3333, 0.1667, 0.3994], ["C", 0.5, 0.5, 0.3994], ["C", 0.6667, 0.8333, 0.3994], ["C", 0.5, 1.0, 0.3994], ["C", 0.6667, 0.3333, 0.3994], ["C", 0.8333, 0.6667, 0.3994], ["C", 0.8333, 0.1667, 0.3994], ["Si", 1.0, 0.5, 0.3601], ["Si", 0.1667, 0.8333, 0.3601], ["Si", 0.0, 0.0, 0.3601], ["Si", 0.1667, 0.3333, 0.3601], ["Si", 0.3333, 0.6667, 0.3601], ["Si", 0.3333, 0.1667, 0.3601], ["Si", 0.5, 0.5, 0.3601], ["Si", 0.6667, 0.8333, 0.3601], ["Si", 0.5, 1.0, 0.3601], ["Si", 0.6667, 0.3333, 0.3601], ["Si", 0.8333, 0.6667, 0.3601], ["Si", 0.8333, 0.1667, 0.3601], ["C", 0.1667, 0.6667, 0.347], ["C", 0.3333, 0.0, 0.347], ["C", 0.1667, 0.1667, 0.347], ["C", 0.3333, 0.5, 0.347], ["C", 0.5, 0.8333, 0.347], ["C", 0.5, 0.3333, 0.347], ["C", 0.6667, 0.6667, 0.347], ["C", 0.8333, 0.0, 0.347], ["C", 0.6667, 0.1667, 0.347], ["C", 0.8333, 0.5, 0.347], ["C", 0.0, 0.8333, 0.347], ["C", 0.0, 0.3333, 0.347], ["H", 0.1667, 0.6667, 0.3248], ["H", 0.3333, 0.0, 0.3248], ["H", 0.1667, 0.1667, 0.3248], ["H", 0.3333, 0.5, 0.3248], ["H", 0.5, 0.8333, 0.3248], ["H", 0.5, 0.3333, 0.3248], ["H", 0.6667, 0.6667, 0.3248], ["H", 0.8333, 0.0, 0.3248], ["H", 0.6667, 0.1667, 0.3248], ["H", 0.8333, 0.5, 0.3248], ["H", 0.0, 0.8333, 0.3248], ["H", 0.0, 0.3333, 0.3248], ["Si", 0.9964, 0.4951, 0.0096], ["Si", 0.1625, 0.8286, 0.0004], ["Si", 0.9985, 0.9971, 0.9986], ["Si", 0.1682, 0.3342, 0.9984], ["Si", 0.3356, 0.6628, 0.9991], ["Si", 0.3317, 0.1666, 0.9982], ["Si", 0.5019, 0.4962, 0.9995], ["Si", 0.6632, 0.8332, 0.998], ["Si", 0.4966, 0.0009, 0.9997], ["Si", 0.6631, 0.3234, 0.0006], ["Si", 0.8323, 0.6651, 0.9992], ["Si", 0.8302, 0.1632, 0.9975], ["C", 0.1672, 0.6629, 0.013], ["C", 0.3287, 0.9979, 0.0127], ["C", 0.1645, 0.1663, 0.0119], ["C", 0.3346, 0.4979, 0.0124], ["C", 0.4971, 0.8318, 0.0124], ["C", 0.499, 0.3296, 0.013], ["C", 0.6664, 0.6666, 0.012], ["C", 0.8318, 0.9977, 0.0117], ["C", 0.6661, 0.1616, 0.0135], ["C", 0.8299, 0.4975, 0.0135], ["C", 0.9976, 0.8303, 0.0129], ["C", 0.9991, 0.3294, 0.0128], ["Si", 0.168, 0.667, 0.0532], ["Si", 0.3324, 0.0005, 0.0518], ["Si", 0.1666, 0.1667, 0.0514], ["Si", 0.3342, 0.4996, 0.0518], ["Si", 0.5001, 0.833, 0.0517], ["Si", 0.4989, 0.3318, 0.0519], ["Si", 0.6669, 0.6676, 0.0515], ["Si", 0.8323, 0.9991, 0.0512], ["Si", 0.666, 0.1647, 0.0521], ["Si", 0.8317, 0.4998, 0.0533], ["Si", 0.9992, 0.8336, 0.052], ["Si", 0.9997, 0.3312, 0.0529], ["C", 0.1667, 0.5, 0.0653], ["C", 0.3333, 0.8333, 0.0653], ["C", 0.1667, 1.0, 0.0653], ["C", 0.3333, 0.3333, 0.0653], ["C", 0.5, 0.6667, 0.0653], ["C", 0.5, 0.1667, 0.0653], ["C", 0.6667, 0.5, 0.0653], ["C", 0.8333, 0.8333, 0.0653], ["C", 0.6667, 1.0, 0.0653], ["C", 0.8333, 0.3333, 0.0653], ["C", 0.0, 0.6667, 0.0653], ["C", 0.0, 0.1667, 0.0653], ["Si", 0.1667, 0.5, 0.1046], ["Si", 0.3333, 0.8333, 0.1046], ["Si", 0.1667, 1.0, 0.1046], ["Si", 0.3333, 0.3333, 0.1046], ["Si", 0.5, 0.6667, 0.1046], ["Si", 0.5, 0.1667, 0.1046], ["Si", 0.6667, 0.5, 0.1046], ["Si", 0.8333, 0.8333, 0.1046], ["Si", 0.6667, 1.0, 0.1046], ["Si", 0.8333, 0.3333, 0.1046], ["Si", 0.0, 0.6667, 0.1046], ["Si", 0.0, 0.1667, 0.1046], ["C", 0.1667, 0.6667, 0.1177], ["C", 0.3333, 0.0, 0.1177], ["C", 0.1667, 0.1667, 0.1177], ["C", 0.3333, 0.5, 0.1177], ["C", 0.5, 0.8333, 0.1177], ["C", 0.5, 0.3333, 0.1177], ["C", 0.6667, 0.6667, 0.1177], ["C", 0.8333, 0.0, 0.1177], ["C", 0.6667, 0.1667, 0.1177], ["C", 0.8333, 0.5, 0.1177], ["C", 0.0, 0.8333, 0.1177], ["C", 0.0, 0.3333, 0.1177], ["Si", 0.1667, 0.6667, 0.1569], ["Si", 0.3333, 0.0, 0.1569], ["Si", 0.1667, 0.1667, 0.1569], ["Si", 0.3333, 0.5, 0.1569], ["Si", 0.5, 0.8333, 0.1569], ["Si", 0.5, 0.3333, 0.1569], ["Si", 0.6667, 0.6667, 0.1569], ["Si", 0.8333, 0.0, 0.1569], ["Si", 0.6667, 0.1667, 0.1569], ["Si", 0.8333, 0.5, 0.1569], ["Si", 0.0, 0.8333, 0.1569], ["Si", 0.0, 0.3333, 0.1569], ["C", 1.0, 0.5, 0.1699], ["C", 0.1667, 0.8333, 0.1699], ["C", 0.0, 0.0, 0.1699], ["C", 0.1667, 0.3333, 0.1699], ["C", 0.3333, 0.6667, 0.1699], ["C", 0.3333, 0.1667, 0.1699], ["C", 0.5, 0.5, 0.1699], ["C", 0.6667, 0.8333, 0.1699], ["C", 0.5, 1.0, 0.1699], ["C", 0.6667, 0.3333, 0.1699], ["C", 0.8333, 0.6667, 0.1699], ["C", 0.8333, 0.1667, 0.1699], ["Si", 1.0, 0.5, 0.2092], ["Si", 0.1667, 0.8333, 0.2092], ["Si", 0.0, 0.0, 0.2092], ["Si", 0.1667, 0.3333, 0.2092], ["Si", 0.3333, 0.6667, 0.2092], ["Si", 0.3333, 0.1667, 0.2092], ["Si", 0.5, 0.5, 0.2092], ["Si", 0.6667, 0.8333, 0.2092], ["Si", 0.5, 1.0, 0.2092], ["Si", 0.6667, 0.3333, 0.2092], ["Si", 0.8333, 0.6667, 0.2092], ["Si", 0.8333, 0.1667, 0.2092], ["C", 0.1667, 0.6667, 0.2223], ["C", 0.3333, 0.0, 0.2223], ["C", 0.1667, 0.1667, 0.2223], ["C", 0.3333, 0.5, 0.2223], ["C", 0.5, 0.8333, 0.2223], ["C", 0.5, 0.3333, 0.2223], ["C", 0.6667, 0.6667, 0.2223], ["C", 0.8333, 0.0, 0.2223], ["C", 0.6667, 0.1667, 0.2223], ["C", 0.8333, 0.5, 0.2223], ["C", 0.0, 0.8333, 0.2223], ["C", 0.0, 0.3333, 0.2223], ["H", 0.1667, 0.6667, 0.2446], ["H", 0.3333, 0.0, 0.2446], ["H", 0.1667, 0.1667, 0.2446], ["H", 0.3333, 0.5, 0.2446], ["H", 0.5, 0.8333, 0.2446], ["H", 0.5, 0.3333, 0.2446], ["H", 0.6667, 0.6667, 0.2446], ["H", 0.8333, 0.0, 0.2446], ["H", 0.6667, 0.1667, 0.2446], ["H", 0.8333, 0.5, 0.2446], ["H", 0.0, 0.8333, 0.2446], ["H", 0.0, 0.3333, 0.2446], ["O", 0.2532, 0.2923, 0.9005], ["Sr", 0.1996, 0.2113, 0.6343], ["O", 0.5682, 0.3626, 0.7259], ["O", 0.2763, 0.1212, 0.8371], ["O", 0.328, 0.1415, 0.6047], ["O", 0.0992, 0.4952, 0.7177], ["Sr", 0.7138, 0.0583, 0.7691], ["Sr", 0.0393, 0.4703, 0.8045], ["O", 0.6644, 0.8225, 0.6052], ["O", 0.5933, 0.5589, 0.8282], ["O", 0.6839, 0.357, 0.6024], ["O", 0.1548, 0.3233, 0.823], ["O", 0.7534, 0.1206, 0.6682], ["O", 0.6729, 0.9281, 0.8089], ["O", 0.7681, 0.8394, 0.8593], ["Y", 0.8616, 0.3817, 0.8777], ["O", 0.0561, 0.1054, 0.7543], ["Y", 0.5744, 0.6482, 0.8717], ["O", 0.2649, 0.5578, 0.7785], ["Sr", 0.2406, 0.7228, 0.7496], ["O", 0.5074, 0.4905, 0.9658], ["Sr", 0.5443, 0.2999, 0.8197], ["O", 0.2128, 0.5337, 0.9086], ["O", 0.994, 0.012, 0.6041], ["O", 0.8926, 0.4324, 0.6523], ["O", 0.0325, 0.6702, 0.7794], ["Y", 0.7577, 0.787, 0.8125], ["Sr", 0.0436, 0.6506, 0.6853], ["O", 0.3061, 0.8849, 0.9128], ["O", 0.8299, 0.6499, 0.9651], ["Y", 0.3492, 0.461, 0.933], ["Y", 0.1742, 0.149, 0.7985], ["Sr", 0.7107, 0.692, 0.6966], ["O", 0.6456, 0.2451, 0.8613], ["O", 0.8528, 0.6883, 0.6597], ["Y", 0.3753, 0.5036, 0.8093], ["O", 0.3799, 0.3312, 0.7836], ["Sr", 0.5177, 0.9637, 0.6912], ["O", 0.4884, 0.0065, 0.9663], ["O", 0.8474, 0.1761, 0.9646], ["O", 0.0605, 0.5329, 0.8542], ["Sr", 0.7632, 0.4996, 0.7576], ["Y", 0.2962, 0.7293, 0.8789], ["O", 0.3626, 0.5854, 0.8528], ["Y", 0.446, 0.1425, 0.7517], ["Sr", 0.9884, 0.2951, 0.6838], ["O", 0.5028, 0.9711, 0.7417], ["Sr", 0.3897, 0.107, 0.8784], ["O", 0.9866, 0.8007, 0.7181], ["O", 0.7703, 0.7273, 0.7685], ["O", 0.2229, 0.2653, 0.6905], ["O", 0.2719, 0.7448, 0.6569], ["Y", 0.6795, 0.4651, 0.9392], ["O", 0.6203, 0.8186, 0.6703], ["Sr", 0.6448, 0.9987, 0.8548], ["O", 0.2511, 0.9984, 0.7764], ["Y", 0.1107, 0.0197, 0.6974], ["O", 0.8311, 0.1658, 0.6054], ["Y", 0.9945, 0.8528, 0.6317], ["Y", 0.7766, 0.9737, 0.6403], ["O", 0.1691, 0.3505, 0.9645], ["O", 0.3299, 0.6581, 0.9646], ["O", 0.1522, 0.8198, 0.6036], ["Y", 0.4485, 0.2825, 0.6884], ["O", 0.3798, 0.9104, 0.8516], ["Y", 0.4728, 0.8502, 0.9391], ["O", 0.5089, 0.5016, 0.6047], ["Sr", 0.0047, 0.1728, 0.9314], ["O", 0.6737, 0.3211, 0.9677], ["O", 0.5267, 0.02, 0.6045], ["O", 0.9363, 0.2225, 0.8803], ["O", 0.6503, 0.8346, 0.964], ["O", 0.5234, 0.8058, 0.8955], ["Y", 0.1697, 0.3865, 0.8698], ["O", 0.3332, 0.6874, 0.6019], ["Sr", 0.0143, 0.0268, 0.8633], ["Y", 0.3421, 0.9542, 0.6327], ["O", 0.3254, 0.1675, 0.9644], ["O", 0.9704, 0.0267, 0.6622], ["O", 0.5775, 0.5549, 0.911], ["O", 0.5036, 0.1523, 0.6587], ["O", 0.1502, 0.8032, 0.9669], ["Sr", 0.2278, 0.3666, 0.7397], ["O", 0.0026, 0.9871, 0.9646], ["O", 0.9946, 0.9232, 0.8111], ["O", 0.0378, 0.9623, 0.9086], ["O", 0.1796, 0.9629, 0.6586], ["Y", 0.0027, 0.8634, 0.7622], ["O", 0.5398, 0.4893, 0.6657], ["O", 0.1633, 0.3678, 0.6049], ["O", 0.8609, 0.4863, 0.9146], ["Sr", 0.4471, 0.6426, 0.6394], ["Y", 0.7077, 0.2275, 0.6351], ["Sr", 0.1952, 0.8645, 0.8185], ["O", 0.3263, 0.0768, 0.7128], ["Sr", 0.0711, 0.5669, 0.9446], ["O", 0.6639, 0.2593, 0.7797], ["Y", 0.1939, 0.9782, 0.9396], ["Sr", 0.0989, 0.5652, 0.6203], ["O", 0.8487, 0.6702, 0.6021], ["Y", 0.689, 0.5193, 0.6323], ["Sr", 0.8082, 0.8108, 0.932]]}, "definitions": "The barrier for holes is the channel's valence edge less the insulator's, and that for electrons is the insulator's conduction edge less the channel's. By our own rule, the glass's valence edge passes over one filled level for every 20 anions, which in oxides usually puts it 0.2 to 0.7 eV under the highest, and with nitrogen can put it further. Its conduction edge passes over up to as many empty levels that are spread over fewer than ten atoms.", "run_times": ["r²SCAN and HSE06 on the channel's crystal (8 atoms): 8 s on 16 vCPUs (Intel Xeon).", "melt, quench and vibrations of the glass with PET-MAD, 6 runs (99 atoms): 1,031 to 2,502 s each on 4 vCPUs (AMD EPYC).", "r²SCAN relaxation of the glass in the DFT code, 6 runs (99 atoms): 324 to 626 s each on 16 vCPUs (AMD EPYC, Intel Xeon).", "levels of the glass in the DFT code, once with HSE06 and twice with dielectric-dependent PBE0, 6 runs (99 atoms): 222 to 485 s each on 16 vCPUs (AMD EPYC, Intel Xeon).", "melt and quench of the insulator on the channel with PET-MAD, 10 runs (270 atoms): 1,021 to 1,315 s each on 16 vCPUs (AMD EPYC).", "r²SCAN relaxation of the stack in the DFT code, 10 runs (366 atoms): 287 to 1,108 s each on 16 vCPUs (Intel Xeon)."]}